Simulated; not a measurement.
{"formula": "Ba2(C3O3N3)(OCN)", "space_group": "P-1", "property": "lattice thermal conductivity", "of": {"temperature_K": 300}, "method": {"name": "the phonons' Boltzmann equation with three-phonon, four-phonon and isotope scattering, and wave-like tunnelling between branches, on forces from r²SCAN", "program": "The DFT code, and phono3py 4.13, with our own scripts for the force constants, the four-phonon rates and the isotopes' scattering", "known_error": "In our test of r²SCAN near 300 K on 44 crystals that are bonded in three dimensions, it lay typically 13% above single crystals' measured values and 50% above polycrystals', and one in ten was off by a factor of 2. Our first tests had four-phonon rates from the quartic constants alone. With this record's method, on r²SCAN's or r²SCAN+rVV10's forces from the DFT code, 68 crystals' conductivities near 300 K lay a median of 12% above their measured values, and missed them by a factor of 1.3 on average. Most of those have no molecular ion."}, "notes": ["The conductivity is a mean over directions, for the perfect lattice as it is at 0 K, whether or not that survives to this temperature.", "The force constants were fitted to the forces in 142 randomly displaced supercells, with Born charges found by perturbation theory with r²SCAN.", "The strongest bonds set the cubic forces' share, which says little of a loosely held atom.", "The carriers' medians are weighted by the heat that each mode carries, and that of the free path needn't be the product of the other two. These medians follow whichever modes still carry the heat, so more scattering can raise them.", "The carriers' speed along a direction is only its part that way, and the figures that name no direction are of the mean.", "Branches are counted from the lowest at each wavevector.", "The phonons' mesh has 175 wavevectors, and a listed mode's share of the heat is that of all its equivalent wavevectors together. The modes nearest Γ also stand for the longer waves that the mesh misses, so their shares, and those of the lowest frequencies, depend on the mesh.", "Tunnelling between branches is in the conductivity, and is left out of the shares of the heat and of the medians.", "An element's sites are numbered in the order in which the structure lists them.", "Wavevectors q are in the reciprocal axes of the conventional cell.", "The remaining notes are on the crystal's structure and ground state.", "A real form can lie above another if it is made at high pressure or temperature. DFT can also misrank two forms, as r²SCAN puts rutile above anatase, and hcp Co above bcc.", "The gap in r²SCAN is typically 20 to 30% too narrow, by our tests."], "values": {"conductivity_W_per_m_K": 1.1, "conductivity_by_axis_W_per_m_K": {"a": 1.2, "b": 1.3, "c": 0.75}, "principal_conductivities_W_per_m_K": [0.69, 1.2, 1.4], "isotopically_pure_conductivity_W_per_m_K": 1.1, "conductivity_in_100_nm_grains_W_per_m_K": 0.95, "conductivity_by_axis_within_one_100_nm_grain_W_per_m_K": {"a": 1.1, "b": 1.1, "c": 0.66}, "frequency_below_which_heat_is_carried_in_100_nm_grains_cm-1": {"50%": 43, "90%": 138}, "percent_of_heat_by_the_lowest_three_branches_in_100_nm_grains": 67, "lattice_thermal_diffusivity_mm2_per_s": 0.61, "isochoric_heat_capacity_MJ_per_m3_K": 1.79, "heat_carriers": {"median_free_path_nm": 15, "median_speed_km_per_s": 2.2, "median_lifetime_ps": 5.4, "percent_of_heat_capacity_that_carries_half_the_heat": 0.59}, "heat_carriers_along_the_best_direction": {"median_speed_km_per_s": 1.9, "median_lifetime_ps": 5.4, "percent_of_heat_capacity_that_carries_half_the_heat": 0.34}, "heat_carriers_along_the_worst_direction": {"median_speed_km_per_s": 1.1, "median_lifetime_ps": 4.7, "percent_of_heat_capacity_that_carries_half_the_heat": 0.48}, "frequency_below_which_heat_is_carried_cm-1": {"50%": 39, "90%": 112}, "percent_of_heat_by_frequency_cm-1": {"0 to 20": 14, "20 to 40": 37, "40 to 60": 24, "60 to 80": 9, "80 to 100": 4, "100 to 120": 3, "120 to 140": 1, "140 to 160": 2, "160 to 180": 2, "over 180": 4}, "percent_of_heat_by_branch": {"1": 25, "2": 29, "3": 18, "4": 5, "5": 2, "6": 2, "7 to 84": 18}, "modes_that_carry_the_most_heat": [{"branch": 2, "at": "q = (0, 0, 1/5)", "equivalent_wavevectors": 2, "frequency_cm-1": 17, "speed_km_per_s": 3.2, "lifetime_ps": 22, "percent_of_heat": 5.2}, {"branch": 3, "at": "q = (1/7, 0, 0)", "equivalent_wavevectors": 2, "frequency_cm-1": 39, "speed_km_per_s": 4.7, "lifetime_ps": 8.6, "percent_of_heat": 4.6}, {"branch": 1, "at": "q = (0, 0, 1/5)", "equivalent_wavevectors": 2, "frequency_cm-1": 13, "speed_km_per_s": 2.5, "lifetime_ps": 26, "percent_of_heat": 3.6}, {"branch": 2, "at": "q = (1/7, 0, 0)", "equivalent_wavevectors": 2, "frequency_cm-1": 24, "speed_km_per_s": 3.0, "lifetime_ps": 16, "percent_of_heat": 3.2}, {"branch": 3, "at": "q = (1/7, 0, 1/5)", "equivalent_wavevectors": 2, "frequency_cm-1": 42, "speed_km_per_s": 4.3, "lifetime_ps": 6.9, "percent_of_heat": 3.0}, {"branch": 2, "at": "q = (1/7, 1/5, 0)", "equivalent_wavevectors": 2, "frequency_cm-1": 30, "speed_km_per_s": 2.8, "lifetime_ps": 10, "percent_of_heat": 2.5}, {"branch": 2, "at": "q = (0, 1/5, 0)", "equivalent_wavevectors": 2, "frequency_cm-1": 30, "speed_km_per_s": 2.6, "lifetime_ps": 13, "percent_of_heat": 2.4}, {"branch": 2, "at": "q = (1/7, 0, 1/5)", "equivalent_wavevectors": 2, "frequency_cm-1": 27, "speed_km_per_s": 2.8, "lifetime_ps": 12, "percent_of_heat": 2.1}], "heat_capacity_weighted_anharmonic_linewidth_percent_of_frequency": 3.5, "cubic_forces_at_classical_thermal_displacements_percent_of_harmonic": 13, "four_phonon_percent_of_heat_carrying_phonons_scattering": 9, "tunnelling_percent_of_conductivity": 23}, "structure": {"cell": {"a": 6.937, "b": 7.123, "c": 9.141, "alpha": 83.25, "beta": 76.47, "gamma": 61.22}, "sites": [["Ba", "2i", 0.1203, 0.1906, 0.1268], ["Ba", "2i", 0.2399, 0.2156, 0.6227], ["C", "2i", 0.2063, 0.756, 0.5086], ["C", "2i", 0.2271, 0.6935, 0.1537], ["C", "2i", 0.4019, 0.4278, 0.8505], ["C", "2i", 0.4416, 0.3498, 0.2349], ["O", "2i", 0.0345, 0.8471, 0.1361], ["O", "2i", 0.1012, 0.6571, 0.5556], ["O", "2i", 0.2299, 0.3941, 0.8734], ["O", "2i", 0.4526, 0.17, 0.285], ["N", "2i", 0.2366, 0.5074, 0.2138], ["N", "2i", 0.3023, 0.8568, 0.4616], ["N", "2i", 0.3743, 0.6213, 0.7944], ["N", "2i", 0.4055, 0.7314, 0.1167]], "relaxed_in": "r²SCAN", "starting_structure": "a measured one from the Crystallography Open Database"}, "ground_state": {"method": "r²SCAN", "program": "dft", "energy_above_hull_meV_per_atom": 28, "magnetic_order": "none"}, "notes_on_the_results": {"notes": ["The isotopes' scattering is by Tamura's formula, with each atom's density of modes from our own sum over 11,904 wavevectors, in place of phono3py's widths.", "The four-phonon rates are our own sum of the golden rule. Beside the quartic constants, their amplitude has the cubic ones in second order, which cancel much of the quartic term where stiff bonds swing.", "Resonances, which the three-phonon rates already count, are subtracted from the four-phonon ones, and a rate that then falls below zero is set to zero.", "The direction of the lowest principal value lies 17° from the normal to a and b.", "The mean conductivity may not be converged, since in the relaxation-time approximation it changes by 12% between a coarser mesh of phonons and this one.", "The conductivity would be 8% higher without four-phonon scattering, and unchanged in the relaxation-time approximation.", "Our own correction for the longest sound waves, which phono3py's mesh samples poorly, gives 15% of the conductivity.", "The grains' walls are taken to scatter every phonon. The conductivity in grains includes 0.25 W/(m K) of tunnelling, which was calculated again with the walls' scattering added to the modes' widths. The values by axis within one grain include tunnelling.", "Tunnelling isn't calculated again for the mean values without four-phonon scattering and with one isotope of each element, but is held at 0.25 W/(m K).", "By the fitted force constants, the lowest optical mode at Γ is 52 cm⁻¹, with 63% of its kinetic energy on Ba (49% on Ba1 and 14% on Ba2), 18% on O (11% on O4) and 11% on N; and the lowest mode of the waves that double the cell, at q = (0, 0, 1/2), is 30 cm⁻¹, with 66% of its kinetic energy on Ba (51% on Ba2 and 15% on Ba1), 13% on O and 12% on N. Under 40 cm⁻¹ the fit can be off by tens of cm⁻¹, and can hide a weak instability. A mode can be low because its atoms are heavy, so these shares needn't show which atom is held most loosely.", "A separate calculation of its harmonic spectrum, by frozen waves, found no imaginary mode at its own wavevectors.", "The remaining notes are on the crystal's structure and ground state.", "The crystal lies 28 meV per atom above another structure of this formula, one from the Materials Project in space group R-3c."]}, "run_times": {"this_property": ["Drawing of randomly displaced supercells: 7 s on 4 vCPUs (AMD EPYC).", "r²SCAN single point, 144 runs: from 5 s (112 atoms, 2 k-points) to 30 s (140 atoms, 6 k-points) on 16 vCPUs (AMD EPYC), summing to 30 min.", "r²SCAN single point, 2 runs (84 atoms, 2 k-points): 13 s each on 4 vCPUs (AMD EPYC).", "r²SCAN DFPT permittivity and Born charges with their ground state (28 atoms, 40 k-points, further k-points of its own for the field's response): 23 s on 16 vCPUs (AMD EPYC).", "phono3py and our own script, phonon Boltzmann transport with three-phonon scattering and randomly sampled four-phonon processes, after a fit of force constants to given forces (28 atoms, 175 three-phonon q-points): 32 min on 60 vCPUs (Intel Xeon).", "Together these used 40 vCPU-hours."]}}